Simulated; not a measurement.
{"formula": "CeIn2", "space_group": "Imma", "property": "relaxed structure and formation energy", "method": {"name": "r²SCAN", "program": "dft", "known_error": "On alloys and other crystals with few anions or none in our tests, it missed measured formation enthalpies by 0.05 eV per atom and volumes by 1.5% on average."}, "notes": ["A learned potential took the relaxation's first steps, and DFT finished it. No distortion of lower symmetry was looked for, except any that an order of spins or orbitals brings, so the crystal may be unstable against one.", "The hull is built from a list of measured and predicted phases of these elements, in the same method. Most of those were relaxed by a learned potential and then loosely by DFT, which in a few left the potential's cell as it was.", "The states at the Fermi level are averaged over about 0.1 eV.", "The formation energy is relative to fcc Ce and tetragonal In.", "r²SCAN leaves the 4f electron of trivalent Ce at the Fermi level, which can make an insulator a metal. A partly filled 4f shell has several states in r²SCAN, and a calculation can end in one that is up to 0.1 eV per atom above the lowest.", "r²SCAN can give a metal moments that are too large, or that the real one lacks, and can choose the wrong order.", "The moment on Ce is the spin alone, without the orbital moment, which opposes the spin and is usually larger."], "caution": "Some of these results are doubtful; see the notes after them.", "structure": {"cell": {"a": 4.76, "b": 7.655, "c": 9.144}, "sites": [["Ce", "4e", 0, 0.25, 0.0596], ["In", "8h", 0, 0.0514, 0.6591]], "relaxed_in": "r²SCAN", "before_relaxation": {"source": "a calculated one from the Open Quantum Materials Database", "space_group": "Imma", "cell": {"a": 4.79, "b": 7.632, "c": 9.162}, "sites": [["Ce", "4e", 0, 0.25, 0.0559], ["In", "8h", 0, 0.0478, 0.6602]]}}, "values": {"formation_energy_eV_per_atom": -0.584, "energy_above_hull_meV_per_atom": 0, "cohesive_energy_eV_per_atom": 3.51, "band_gap_eV": 0.0, "states_at_fermi_level_per_eV_per_atom": 0.48, "unenhanced_sommerfeld_coefficient_mJ_per_K2_per_mol_of_atoms": 1.14, "density_g_per_cm3": 7.37, "volume_Å3_per_atom": 27.77, "magnetic_order": "ferromagnetic", "kind_of_order_is_decided_in_this_method": false, "net_moment_μB_per_formula_unit": 1.49, "dimensions_of_bonding": 3, "is_polar": false, "nearest_neighbours_Å": {"In–In": 2.9, "Ce–In": 3.44}, "neighbours": {"Ce": "12 In (4 at 3.44, 6 at 3.46 and 2 at 3.97 Å) and 2 Ce at 3.98 Å", "In": "4 In (2 at 2.90, 1 at 3.01 and 1 at 3.04 Å) and 6 Ce (2 at 3.44, 3 at 3.46 and 1 at 3.97 Å)"}, "lowest_mixture_of_other_formulas": [{"formula": "Ce3In5", "space_group": "Cmcm", "share_of_atoms": 0.667, "formation_energy_eV_per_atom": -0.597, "structure_is_by_analogy": true}, {"formula": "CeIn3", "space_group": "Pm-3m", "share_of_atoms": 0.333, "formation_energy_eV_per_atom": -0.537, "structure_is_from": "the Materials Project"}], "energy_above_that_mixture_meV_per_atom": -7}, "notes_on_the_results": {"notes": ["Learned potentials relaxed some other structures of this formula and put them higher, and DFT didn't calculate them, so one may still be lower. The nearest are in space groups P6/mmm, Fd-3m and Cmmm, and are estimated to lie about 20, 60 and 60 meV per atom higher.", "The relaxed crystal is itself among the listed phases, one built by analogy with a form of LaIn₂.", "The magnetic order is undecided, since the lowest states are too close to rank with confidence."]}, "run_times": {"relaxation_and_ground_state": ["r²SCAN single point, 7 runs (6 atoms): from 24 s (288 k-points, light settings) to 3.1 min (288 k-points, spin-polarised, light settings) on 4 vCPUs (AMD EPYC), summing to 9.1 min.", "r²SCAN single point, 12 runs (spin-polarised): from 26 s to 12 min (both of those: 12 atoms, 144 k-points, light settings) on 16 vCPUs (AMD EPYC), summing to 37 min.", "r²SCAN single point (24 atoms, 192 k-points, spin-polarised): 79 min on 32 vCPUs (Intel Xeon).", "r²SCAN relaxation, 5 runs (spin-polarised): from 81 s (6 atoms, 288 k-points, 10 steps) to 14 min (12 atoms, 128 k-points, 6 steps) on 16 vCPUs (AMD EPYC), summing to 22 min.", "r²SCAN relaxation (24 atoms, 72 k-points, spin-polarised, 6 steps): 60 min on 32 vCPUs (AMD EPYC).", "r²SCAN relaxation, with its SCF unconverged (24 atoms, 72 k-points, spin-polarised): 5.1 min on 16 vCPUs (AMD EPYC).", "r²SCAN single point, with its SCF unconverged (24 atoms, 192 k-points, spin-polarised): 12 min on 16 vCPUs (AMD EPYC).", "r²SCAN single point with band energies (6 atoms, 768 k-points, bands at 228 k-points, spin-polarised): 72 s on 16 vCPUs (AMD EPYC).", "Together these used 95 vCPU-hours."]}}